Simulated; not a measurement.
{"formula": "C15H10BrFO3S", "space_group": "P-1", "property": "spin–orbit splittings at the band edges", "method": {"name": "r²SCAN with spin–orbit coupling", "program": "dft", "known_error": "In our tests on 11 semiconductors with no atom heavier than tellurium, r²SCAN's split-off energies were typically 5% under the measured ones (in Carrier and Wei, arXiv:cond-mat/0403409), while its gaps are usually too narrow, and its spin splittings have had only one test against measurement (Sakano et al., arXiv:1205.3005)."}, "notes": ["The bands, and so the gap, were made self-consistent with spin–orbit coupling, with no atom moved.", "The crystal has an inversion, which with time reversal keeps every level twofold, so no band's spins are split.", "Coordinates of k are in the reciprocal axes of the conventional cell.", "The remaining notes are on the crystal's structure and ground state.", "In a crystal of molecules, the gap in r²SCAN+rVV10 was typically 35 to 45% narrower than by G₀W₀ in our tests."], "values": {"r²SCAN_gap_without_the_coupling_eV": 3.43, "r²SCAN_gap_with_the_coupling_eV": 3.43, "valence_top_at": "zone-boundary point k = (0.5, 0, 0)", "conduction_bottom_at": "zone-boundary point k = (0.5, 0.5, 0)", "valence_spin_splitting_meV": 0, "valence_spin_splitting_coefficient_α_eV_Å": 0, "conduction_spin_splitting_meV": 0, "conduction_spin_splitting_coefficient_α_eV_Å": 0}, "structure": {"cell": {"a": 7.402, "b": 8.865, "c": 11.389, "alpha": 70.3, "beta": 78.04, "gamma": 68.85}, "sites": [["C", "2i", 0.0911, 0.3364, 0.394], ["C", "2i", 0.1178, 0.1794, 0.9345], ["C", "2i", 0.1177, 0.3842, 0.2641], ["C", "2i", 0.1245, 0.1313, 0.8291], ["C", "2i", 0.1966, 0.3644, 0.4672], ["C", "2i", 0.2193, 0.0577, 0.0311], ["C", "2i", 0.2326, 0.9673, 0.8248], ["C", "2i", 0.2574, 0.4633, 0.2051], ["C", "2i", 0.3275, 0.8927, 0.0282], ["C", "2i", 0.3319, 0.9278, 0.2157], ["C", "2i", 0.3314, 0.4477, 0.4075], ["C", "2i", 0.3444, 0.923, 0.3443], ["C", "2i", 0.3364, 0.8452, 0.9216], ["C", "2i", 0.3621, 0.4956, 0.2774], ["C", "2i", 0.4003, 0.811, 0.1497], ["H", "2i", 0.0363, 0.3055, 0.9409], ["H", "2i", 0.0313, 0.3585, 0.2119], ["H", "2i", 0.0439, 0.2208, 0.7515], ["H", "2i", 0.1729, 0.3242, 0.5683], ["H", "2i", 0.1976, 0.9551, 0.3924], ["H", "2i", 0.2853, 0.4981, 0.1038], ["H", "2i", 0.4096, 1.0163, 0.3431], ["H", "2i", 0.4125, 0.474, 0.4626], ["H", "2i", 0.4157, 0.7186, 0.9157], ["H", "2i", 0.4313, 0.7987, 0.3955], ["O", "2i", 0.2241, 0.0783, 0.1439], ["O", "2i", 0.3507, 0.4185, 0.6986], ["O", "2i", 0.365, 0.4563, 0.9038], ["S", "2i", 0.463, 0.4002, 0.7951], ["Br", "2i", 0.2328, 0.9064, 0.6796], ["F", "2i", 0.0433, 0.7404, 0.5478]], "relaxed_in": "r²SCAN+rVV10", "starting_structure": "a measured one from the Crystallography Open Database"}, "ground_state": {"method": "r²SCAN+rVV10", "program": "dft", "energy_above_hull_meV_per_atom": 278, "magnetic_order": "none"}, "notes_on_the_results": {"notes": ["Without the coupling, neither edge is a threefold level that lies clear of the other bands, so no split-off energy is given.", "The remaining notes are on the crystal's structure and ground state.", "Its volume ends 5% smaller than in the measured structure from which it began. The calculation leaves out thermal and zero-point expansion."]}, "run_times": {"this_property": ["r²SCAN single point, 2 runs (62 atoms): 7 s (18 k-points) and 36 s (60 k-points) on 16 vCPUs.", "r²SCAN single point with band energies, 3 runs (62 atoms, 18 k-points): from 14 s (bands at 15 k-points) to 58 s (bands at 96 k-points) on 16 vCPUs (Intel Xeon), summing to 1.8 min.", "r²SCAN+SOC single point with band energies (62 atoms, 18 k-points, with a search for the band edges over many further k-points): 54 s on 16 vCPUs (Intel Xeon).", "Together these used 54 vCPU-minutes."]}}